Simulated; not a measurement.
{"material": "amorphous SiO₂/largely crystalline HfO₂ with an oxide layer of 75% W and 25% Nb", "family": "dipole layers between amorphous silica and largely crystalline hafnia", "design": {"dopant": "W", "codopant": "Nb", "share": 25}, "added_cations_1e14_per_cm2": {"Nb": 1.81, "W": 5.44}, "method": "Learned potentials made this structure. NEP89 quenched the two films, and PET-MAD relaxed them, and then, with every mass set to 25 u, melted the middle of the stack at 5000 K, held it at 3200 K for 4.5 ps, cooled it to 1400 K in 9 ps and then to 100 K, and relaxed it. r²SCAN at 500 eV (PAW, Γ point, dipole correction) then relaxed it for up to 12 steps, towards 0.12 eV/Å. Atoms tagged 0 stayed where the potentials put them, and those tagged 2 moved as one body. The undoped stacks' and crystalline oxides' values were calculated beforehand in the DFT code, with the same PAW files. A threshold shift is the vacuum step of a blank, which is the same stack with a layer of HfO₂, less this stack's.", "check_against_measurements": "This method missed its check: for six elements, differences between mean shifts were 0.32 V off, where 0.25 was allowed and predicting no change gives 0.44. That supports a large change's direction, and not its size. The other quantities are unchecked. No measured shift was compared for Nb. No measured shift was compared for W.", "limits": "There is no silicon channel, gate metal or fixed charge, and the layer was put at the interface by hand. The potentials have no explicit long-range electrostatics. PET-MAD's energies favour large dipoles more than r²SCAN's do, so it probably exaggerates differences between layers. The slab's free faces can set its gap. The melt's height is fixed by an assumed volume for each oxide, which the added thickness mostly repeats.", "note": "This is one small glass. Its step scatters from glass to glass by 0.6 to 1.2 V, depending on the layer, so only the mean of many is a prediction. A state's shares are as the DFT code divides it among the atoms, and another division would give other shares.", "zero_of_the_shifts": "The blank only adds HfO₂ to HfO₂, which should shift nothing, yet its vacuum step lies 0.26 ± 0.05 V from that of the stack with no layer, for an unknown cause. So the zero of these shifts is unsure by about that much, and those from the blank were mostly more negative than the measured ones. This layer's mean shift is negative from the blank and positive from the stack with no layer, so the calculation doesn't show which way it moves a threshold.", "threshold_shift_of_all_cells_V": {"mean": -0.154, "standard_error": 0.077, "cells": 127, "mean_from_the_stack_with_no_layer": 0.11}, "r2SCAN": {"vacuum_step_hafnia_less_silica_eV": -1.21, "slab_gap_eV": 2.909, "highest_filled_state_shares": {"O": 0.94, "Si": 0.0, "Hf": 0.05, "W": 0.0, "Nb": 0.0}, "lowest_empty_state_shares": {"O": 0.4, "Si": 0.0, "Hf": 0.03, "W": 0.52, "Nb": 0.05}, "threshold_shift_V": -0.207, "largest_force_left_eV_per_angstrom": 0.105, "dopants": {"Nb": {"effective_coordination_number": 5.22, "oxygen_bond_angstrom": 1.965, "share_of_its_oxygens_on_Si": 0.45, "share_of_its_oxygens_on_Hf": 0.36}, "W": {"effective_coordination_number": 4.62, "oxygen_bond_angstrom": 1.843, "share_of_its_oxygens_on_Si": 0.18, "share_of_its_oxygens_on_Hf": 0.5}}, "Si_O_Si_bridges": 42, "oxygens_on_one_Si": 12, "O_O_bonds": 0}, "structure_from_the_learned_potentials": {"cell_angstrom": [10.5, 10.5, 31.0], "elements": "O O O O O O Si O O O O O Si Si O O Si O O Si O O Si Si O O O Si O Si Si O O O O O Si O O O Si O O Si Si Si O Si Si Si Si Si O O Si Si O O O O O Si O O Si O O O O O O O Hf O Hf Hf O Hf Hf Hf O Hf O O O O O O O Hf Hf O Hf Hf O O O O Hf O O O Hf O O O O Hf O O O O O Hf O O O Hf Hf Hf O Hf O O O Hf Hf O O O O O O O O O O Hf Hf O O O Hf O W O W O O O O O O O O O O O O O Nb O W O O W O O Nb W O O O W O", "tags": "1101110100001111010000111111010101100110101000101111100111111001100000012111212122221221212121112122112121121112211121111222212211221222212111221111111111111111111111111111111", "positions_angstrom": [[8.695, 3.883, 11.512], [4.172, 8.576, 12.864], [5.738, 10.232, 6.585], [5.763, 5.19, 13.943], [10.089, 2.875, 13.523], [4.484, 2.045, 10.616], [6.43, 6.566, 7.813], [0.226, 5.288, 12.168], [1.25, 0.537, 7.698], [0.655, 1.933, 5.578], [3.642, 8.702, 7.023], [6.142, 5.999, 9.335], [4.762, 2.668, 12.077], [5.248, 7.022, 10.265], [10.043, 1.363, 9.378], [5.811, 8.469, 10.785], [0.728, 7.141, 8.214], [2.146, 1.659, 9.839], [9.621, 7.134, 5.668], [8.644, 1.46, 8.552], [10.139, 5.967, 7.972], [3.02, 0.403, 5.905], [4.513, 5.395, 12.89], [9.341, 1.903, 14.621], [8.251, 9.527, 12.765], [8.133, 1.242, 11.521], [9.588, 7.54, 11.729], [9.598, 4.27, 12.797], [0.461, 9.756, 5.472], [7.514, 0.422, 12.756], [0.999, 1.764, 8.735], [3.929, 4.03, 12.307], [2.16, 6.698, 7.562], [0.82, 7.015, 9.85], [6.335, 3.05, 11.899], [4.944, 6.432, 7.099], [1.363, 0.512, 6.082], [7.701, 2.534, 9.412], [7.898, 1.334, 14.075], [7.773, 0.113, 8.326], [3.591, 0.907, 9.916], [8.379, 9.39, 6.156], [0.3, 4.836, 20.669], [7.14, 9.61, 7.213], [4.124, 10.233, 6.962], [3.674, 7.267, 7.734], [5.944, 0.06, 12.454], [10.28, 2.947, 6.562], [0.487, 6.772, 11.425], [8.86, 8.096, 13.06], [2.895, 7.664, 13.265], [7.683, 2.714, 11.029], [3.897, 6.682, 16.355], [0.056, 8.493, 7.619], [9.87, 8.713, 6.166], [4.95, 9.46, 11.765], [10.0, 8.363, 14.189], [1.796, 7.427, 12.109], [3.594, 3.308, 15.831], [0.613, 8.856, 16.356], [2.21, 8.392, 14.518], [9.252, 5.818, 6.615], [8.962, 2.128, 7.1], [4.985, 6.206, 11.601], [6.226, 3.965, 17.878], [9.746, 4.379, 5.972], [3.961, 7.389, 9.329], [6.796, 8.162, 7.876], [7.65, 5.815, 7.021], [4.055, 0.388, 8.456], [0.745, 3.134, 7.878], [3.745, 10.155, 10.922], [5.234, 6.711, 23.997], [8.526, 4.04, 21.352], [5.064, 0.536, 18.337], [8.812, 5.61, 20.047], [5.233, 2.827, 25.471], [7.014, 8.16, 21.472], [3.483, 4.123, 25.101], [1.883, 0.612, 20.042], [1.734, 2.827, 25.473], [6.985, 9.374, 25.098], [10.484, 0.344, 23.712], [6.983, 2.873, 23.516], [5.434, 4.14, 21.352], [5.236, 8.079, 25.469], [5.233, 0.019, 25.523], [3.161, 4.884, 20.828], [3.481, 2.872, 23.516], [1.743, 6.034, 19.922], [3.484, 9.373, 25.098], [3.754, 10.238, 19.788], [6.981, 4.123, 25.101], [10.33, 3.036, 21.392], [5.474, 9.423, 21.588], [8.986, 1.25, 18.329], [3.484, 0.345, 23.709], [10.384, 9.85, 19.848], [8.731, 6.709, 23.999], [10.487, 8.124, 23.512], [1.903, 7.534, 18.194], [8.729, 1.588, 21.614], [10.484, 9.371, 25.1], [6.647, 1.174, 19.813], [3.485, 5.596, 23.712], [1.836, 9.645, 21.455], [5.174, 1.764, 21.918], [1.733, 6.709, 23.996], [4.767, 4.709, 18.319], [8.164, 6.615, 18.354], [7.478, 8.888, 19.64], [8.734, 8.078, 25.47], [8.733, 0.02, 25.528], [6.884, 2.747, 21.158], [3.274, 2.327, 19.542], [6.861, 4.652, 16.523], [10.484, 2.871, 23.519], [8.424, 0.151, 20.032], [10.471, 8.41, 21.434], [3.653, 3.04, 21.453], [1.775, 1.956, 21.805], [5.235, 1.46, 23.998], [3.485, 8.122, 23.514], [1.733, 5.269, 25.524], [5.233, 5.269, 25.525], [5.112, 5.756, 20.212], [1.733, 1.459, 24.0], [8.735, 2.828, 25.473], [3.609, 7.239, 19.806], [9.604, 4.218, 18.426], [8.73, 5.269, 25.527], [6.982, 5.595, 23.711], [10.445, 7.305, 19.594], [6.987, 8.124, 23.513], [1.733, 8.078, 25.467], [6.986, 0.347, 23.71], [1.734, 0.018, 25.526], [3.711, 8.658, 21.418], [10.482, 4.123, 25.102], [6.975, 6.346, 20.537], [5.046, 6.967, 21.9], [8.988, 6.901, 21.798], [8.735, 1.46, 24.002], [10.481, 5.595, 23.713], [7.4, 8.145, 17.723], [3.401, 6.201, 13.698], [0.471, 8.814, 18.09], [5.242, 0.594, 15.545], [3.461, 1.314, 17.225], [9.249, 2.681, 16.063], [5.559, 2.495, 17.705], [7.69, 7.134, 13.606], [1.654, 7.069, 21.761], [7.131, 7.368, 16.072], [2.368, 0.446, 14.902], [8.679, 9.46, 21.735], [8.709, 4.866, 14.082], [2.206, 4.761, 18.313], [6.479, 9.779, 17.577], [4.278, 1.883, 13.433], [7.238, 5.754, 14.896], [9.078, 8.952, 17.672], [3.802, 1.471, 15.249], [10.234, 0.594, 14.968], [7.087, 4.047, 19.258], [0.846, 9.69, 14.37], [0.941, 10.089, 12.726], [1.516, 10.27, 18.187], [3.261, 3.341, 17.747], [10.039, 2.638, 17.792], [1.248, 2.613, 17.281], [0.37, 2.132, 19.678], [5.617, 7.345, 18.407], [3.861, 7.646, 17.753], [4.027, 9.3, 17.263]]}, "structure_after_r2SCAN": {"cell_angstrom": [10.5, 10.5, 31.0], "elements": "O O O O O O Si O O O O O Si Si O O Si O O Si O O Si Si O O O Si O Si Si O O O O O Si O O O Si O O Si Si Si O Si Si Si Si Si O O Si Si O O O O O Si O O Si O O O O O O O Hf O Hf Hf O Hf Hf Hf O Hf O O O O O O O Hf Hf O Hf Hf O O O O Hf O O O Hf O O O O Hf O O O O O Hf O O O Hf Hf Hf O Hf O O O Hf Hf O O O O O O O O O O Hf Hf O O O Hf O W O W O O O O O O O O O O O O O Nb O W O O W O O Nb W O O O W O", "tags": "1101110100001111010000111111010101100110101000101111100111111001100000012111212122221221212121112122112121121112211121111222212211221222212111221111111111111111111111111111111", "positions_angstrom": [[8.791, 3.961, 11.39], [4.322, 8.611, 12.824], [5.738, 10.232, 6.585], [5.917, 5.207, 13.858], [10.225, 2.901, 13.341], [4.527, 2.137, 10.503], [6.43, 6.566, 7.813], [0.38, 5.305, 12.054], [1.25, 0.537, 7.698], [0.655, 1.933, 5.578], [3.642, 8.702, 7.023], [6.142, 5.999, 9.335], [4.835, 2.763, 11.954], [5.277, 7.067, 10.24], [10.044, 1.358, 9.372], [5.862, 8.53, 10.685], [0.728, 7.141, 8.214], [2.155, 1.663, 9.832], [9.621, 7.134, 5.668], [8.644, 1.46, 8.552], [10.139, 5.967, 7.972], [3.02, 0.403, 5.905], [4.631, 5.433, 12.868], [9.511, 1.964, 14.484], [8.42, 9.623, 12.649], [8.205, 1.338, 11.456], [9.753, 7.594, 11.673], [9.737, 4.307, 12.657], [0.461, 9.756, 5.472], [7.635, 0.492, 12.692], [0.999, 1.764, 8.735], [4.0, 4.114, 12.225], [2.16, 6.698, 7.562], [0.909, 7.041, 9.813], [6.401, 3.158, 11.786], [4.944, 6.432, 7.099], [1.363, 0.512, 6.082], [7.716, 2.58, 9.347], [8.041, 1.409, 14.003], [7.773, 0.113, 8.326], [3.62, 0.953, 9.901], [8.379, 9.39, 6.156], [0.654, 4.928, 20.5], [7.14, 9.61, 7.213], [4.124, 10.233, 6.962], [3.674, 7.267, 7.734], [6.078, 0.091, 12.395], [10.28, 2.947, 6.562], [0.632, 6.805, 11.381], [9.004, 8.187, 12.966], [3.05, 7.685, 13.198], [7.752, 2.8, 10.951], [4.241, 6.777, 16.196], [0.056, 8.493, 7.619], [9.87, 8.713, 6.166], [5.06, 9.516, 11.718], [10.149, 8.45, 14.089], [1.966, 7.429, 12.035], [3.871, 3.366, 15.644], [0.854, 8.899, 16.199], [2.346, 8.444, 14.41], [9.252, 5.818, 6.615], [8.962, 2.128, 7.1], [5.075, 6.3, 11.608], [6.523, 4.021, 17.691], [9.746, 4.379, 5.972], [3.961, 7.389, 9.329], [6.796, 8.162, 7.876], [7.65, 5.815, 7.021], [4.055, 0.388, 8.456], [0.745, 3.134, 7.878], [3.829, 10.244, 10.946], [5.585, 6.82, 23.796], [8.875, 4.122, 21.131], [5.415, 0.618, 18.138], [9.163, 5.715, 19.875], [5.585, 2.936, 25.269], [7.335, 8.249, 21.275], [3.835, 4.232, 24.899], [2.227, 0.706, 19.834], [2.085, 2.936, 25.272], [7.336, 9.483, 24.897], [10.835, 0.453, 23.511], [7.335, 2.982, 23.315], [5.778, 4.226, 21.151], [5.588, 8.188, 25.267], [5.585, 0.128, 25.321], [3.507, 4.982, 20.646], [3.833, 2.981, 23.314], [2.084, 6.119, 19.741], [3.835, 9.482, 24.897], [4.081, 10.322, 19.567], [7.333, 4.232, 24.899], [10.678, 3.118, 21.182], [5.793, 9.509, 21.399], [9.321, 1.353, 18.146], [3.835, 0.454, 23.507], [10.716, 9.936, 19.668], [9.083, 6.818, 23.797], [10.839, 8.233, 23.31], [2.25, 7.651, 18.024], [9.071, 1.676, 21.396], [10.836, 9.48, 24.898], [6.972, 1.248, 19.6], [3.836, 5.705, 23.51], [2.171, 9.75, 21.258], [5.52, 1.865, 21.714], [2.085, 6.818, 23.795], [5.081, 4.774, 18.129], [8.511, 6.721, 18.18], [7.777, 8.98, 19.459], [9.086, 8.187, 25.268], [9.085, 0.129, 25.326], [7.228, 2.836, 20.939], [3.602, 2.429, 19.344], [7.147, 4.727, 16.356], [10.836, 2.98, 23.317], [8.757, 0.229, 19.829], [10.81, 8.518, 21.251], [4.0, 3.138, 21.259], [2.121, 2.05, 21.602], [5.586, 1.569, 23.796], [3.836, 8.231, 23.312], [2.085, 5.378, 25.322], [5.585, 5.378, 25.324], [5.463, 5.834, 20.017], [2.085, 1.568, 23.799], [9.086, 2.938, 25.272], [3.953, 7.315, 19.609], [9.927, 4.308, 18.258], [9.082, 5.378, 25.325], [7.334, 5.704, 23.509], [10.782, 7.392, 19.417], [7.339, 8.233, 23.311], [2.085, 8.187, 25.266], [7.338, 0.456, 23.509], [2.086, 0.128, 25.324], [4.037, 8.739, 21.222], [10.834, 4.232, 24.901], [7.323, 6.417, 20.364], [5.386, 7.058, 21.695], [9.338, 6.999, 21.611], [9.087, 1.57, 23.8], [10.833, 5.704, 23.511], [7.73, 8.239, 17.55], [3.529, 6.234, 13.692], [0.79, 8.899, 17.92], [5.458, 0.609, 15.302], [3.758, 1.383, 17.058], [9.513, 2.793, 15.897], [5.875, 2.555, 17.474], [7.81, 7.213, 13.44], [2.01, 7.175, 21.565], [7.428, 7.441, 15.912], [2.541, 0.497, 14.769], [9.009, 9.55, 21.539], [8.888, 4.935, 13.939], [2.524, 4.856, 18.126], [6.819, 9.87, 17.368], [4.396, 1.94, 13.287], [7.427, 5.83, 14.74], [9.381, 9.096, 17.537], [4.006, 1.496, 15.108], [10.402, 0.654, 14.815], [7.384, 4.102, 19.063], [1.02, 9.763, 14.209], [1.121, 10.136, 12.56], [1.815, 10.366, 17.979], [3.56, 3.432, 17.552], [10.356, 2.738, 17.595], [1.564, 2.704, 17.07], [0.718, 2.224, 19.467], [5.955, 7.447, 18.241], [4.2, 7.759, 17.582], [4.379, 9.397, 17.048]]}, "run_times": ["melt and quench of 2 cells with the learned potential PET-MAD, 64 runs (175 atoms): 2,221 to 6,387 s each on 4 vCPUs (AMD EPYC, Intel Xeon).", "r²SCAN relaxation, 128 runs (175 atoms): 112 to 1,471 s each on 16 vCPUs (AMD EPYC, Intel Xeon).", "HSE06 single point, 4 runs (175 atoms): 628 to 1,194 s each on 16 vCPUs (AMD EPYC, Intel Xeon)."]}